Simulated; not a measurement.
{"material": "amorphous SiO₂/largely crystalline HfO₂ with an oxide layer of 75% Pm and 25% Ce", "family": "dipole layers between amorphous silica and largely crystalline hafnia", "design": {"dopant": "Ce", "codopant": "Pm", "share": 75}, "added_cations_1e14_per_cm2": {"Ce": 1.81, "Pm": 5.44}, "method": "Learned potentials made this structure. NEP89 quenched the two films, and PET-MAD relaxed them, and then, with every mass set to 25 u, melted the middle of the stack at 5000 K, held it at 3200 K for 4.5 ps, cooled it to 1400 K in 9 ps and then to 100 K, and relaxed it. r²SCAN in our DFT code at 500 eV (PAW, Γ point, dipole correction) then relaxed it for up to 12 steps, towards 0.12 eV/Å. Atoms tagged 0 stayed where the potentials put them, and those tagged 2 moved as one body. The undoped stacks' and crystalline oxides' values were calculated beforehand in our DFT code, with the same PAW files. A threshold shift is the vacuum step of a blank, which is the same stack with a layer of HfO₂, less this stack's. The learned potential is poor for open 4f shells, so it melted La in place of Pm, and only the DFT relaxation tells the two apart. There Pm is trivalent, with its 4f electrons held in the core, so their levels are left out of the gap.", "check_against_measurements": "This method missed its check: for six elements, differences between mean shifts were 0.32 V off, where 0.25 was allowed and predicting no change gives 0.44. That supports a large change's direction, and not its size. The other quantities are unchecked. No measured shift was compared for Ce. No measured shift was compared for Pm.", "limits": "There is no silicon channel, gate metal or fixed charge, and the layer was put at the interface by hand. The potentials have no explicit long-range electrostatics. PET-MAD's energies favour large dipoles more than r²SCAN's do, so it probably exaggerates differences between layers. The slab's free faces can set its gap. The melt's height is fixed by an assumed volume for each oxide, which the added thickness mostly repeats.", "note": "This is one small glass. Its step scatters from glass to glass by 0.6 to 1.2 V, depending on the layer, so only the mean of many is a prediction. A state's shares are as our DFT code divides it among the atoms, and another division would give other shares.", "caution": "Some of these results are doubtful; see the notes after them.", "zero_of_the_shifts": "The blank only adds HfO₂ to HfO₂, which should shift nothing, yet its vacuum step lies 0.26 ± 0.05 V from that of the stack with no layer, for an unknown cause. So the zero of these shifts is unsure by about that much, and those from the blank were mostly more negative than the measured ones.", "threshold_shift_of_all_cells_V": {"mean": -0.546, "standard_error": 0.064, "cells": 127, "mean_from_the_stack_with_no_layer": -0.279}, "r2SCAN": {"vacuum_step_hafnia_less_silica_eV": -1.412, "slab_gap_eV": 1.292, "highest_filled_state_shares": {"Si": 0.02, "O": 0.94, "Hf": 0.0, "Pm": 0.02, "Ce": 0.02}, "lowest_empty_state_shares": {"Si": 0.0, "O": 0.08, "Hf": 0.01, "Pm": 0.0, "Ce": 0.91}, "threshold_shift_V": -0.367, "largest_force_left_eV_per_angstrom": 0.109, "dopants": {"Ce": {"effective_coordination_number": 5.5, "oxygen_bond_angstrom": 2.245, "share_of_its_oxygens_on_Si": 0.33, "share_of_its_oxygens_on_Hf": 0.58}, "Pm": {"effective_coordination_number": 4.55, "oxygen_bond_angstrom": 2.296, "share_of_its_oxygens_on_Si": 0.48, "share_of_its_oxygens_on_Hf": 0.44}}, "Si_O_Si_bridges": 39, "oxygens_on_one_Si": 18, "O_O_bonds": 0}, "structure_from_the_learned_potentials": {"cell_angstrom": [10.5, 10.5, 30.0], "elements": "Si O O Si O O O O O O O O O O Si O O O O Si O Si O Si O O O Si O O Si O Si Si O O O O O Si O O Si Si Si Si Si O O O O O O Si Si O O O Si Si Si Si O O O O O O Si Si O O O O O Hf O O Hf Hf O O O Hf Hf O Hf O Hf O O Hf O O O O O O O O O O Hf Hf O Hf O Hf Hf Hf O O Hf O O O O O O O O Hf O O O O O O Hf O O Hf O Hf Hf O Hf O Hf Hf Hf O O O O O O Pm O Ce O O Pm Pm O O O O Pm O Pm O O Ce Pm", "tags": "011000001100101101111111010100100110011011101011111001101100001100000110122221121212221222111222221221211121111121112211121121211222111122212122111111111111111111111", "positions_angstrom": [[5.218, 5.362, 8.235], [6.046, 10.053, 14.997], [8.176, 3.835, 9.68], [4.324, 3.213, 6.346], [1.137, 1.319, 6.162], [6.629, 0.207, 6.365], [0.399, 10.289, 8.316], [4.559, 6.758, 7.676], [1.577, 3.733, 10.572], [3.979, 1.433, 15.977], [2.836, 3.386, 5.704], [2.194, 7.564, 6.892], [0.603, 8.191, 10.42], [7.838, 1.337, 8.482], [1.276, 2.519, 9.545], [10.024, 5.726, 10.292], [4.456, 1.588, 6.475], [8.973, 9.453, 9.79], [7.796, 6.488, 9.411], [0.046, 9.125, 15.614], [5.454, 5.536, 9.86], [5.206, 0.582, 10.116], [4.149, 10.054, 10.877], [9.574, 3.996, 15.846], [0.028, 6.51, 5.744], [0.146, 7.766, 16.508], [10.154, 7.907, 7.897], [0.13, 6.794, 11.348], [5.563, 3.87, 5.47], [4.366, 4.037, 7.769], [4.159, 8.541, 10.288], [4.326, 9.26, 6.524], [7.028, 4.199, 6.172], [8.877, 5.272, 9.263], [9.477, 7.255, 12.4], [3.38, 8.829, 8.888], [7.637, 2.713, 6.38], [6.583, 10.404, 10.624], [7.203, 1.228, 16.824], [1.472, 2.885, 6.441], [3.286, 0.291, 13.343], [8.252, 9.483, 12.278], [8.131, 10.315, 10.884], [0.607, 7.782, 6.574], [7.339, 9.101, 15.349], [0.201, 0.11, 6.695], [8.038, 7.911, 12.694], [6.927, 7.029, 11.841], [3.555, 7.515, 11.32], [0.974, 9.206, 14.324], [2.187, 2.188, 18.026], [1.792, 2.91, 8.032], [9.182, 0.542, 6.384], [6.504, 6.815, 10.292], [8.678, 2.268, 9.567], [9.522, 5.233, 7.793], [5.025, 1.994, 10.826], [1.781, 1.15, 10.201], [10.381, 8.952, 9.129], [7.81, 1.194, 6.88], [5.103, 0.162, 6.916], [3.623, 8.076, 7.463], [10.189, 2.414, 9.132], [8.619, 1.376, 10.942], [5.194, 0.178, 8.524], [0.514, 9.245, 5.86], [6.644, 5.122, 7.467], [0.252, 3.848, 5.968], [9.777, 5.136, 6.206], [2.854, 2.527, 16.513], [7.059, 8.773, 16.912], [8.309, 4.967, 5.484], [4.086, 9.214, 17.075], [5.516, 8.553, 22.705], [5.517, 5.834, 22.521], [2.019, 7.088, 24.102], [2.018, 5.835, 22.521], [9.602, 2.375, 15.522], [9.138, 5.93, 20.453], [5.514, 1.833, 24.094], [3.702, 7.222, 20.642], [3.764, 0.54, 24.459], [3.84, 9.934, 20.833], [7.265, 9.671, 22.991], [0.266, 4.426, 23.008], [2.013, 3.308, 22.712], [3.824, 8.659, 19.099], [7.262, 2.98, 24.528], [9.013, 1.833, 24.097], [9.015, 3.311, 22.715], [9.095, 4.583, 19.057], [3.745, 3.473, 19.011], [7.275, 1.929, 20.313], [7.265, 8.235, 24.524], [2.009, 0.584, 22.507], [9.02, 5.839, 22.527], [9.012, 0.586, 22.508], [2.018, 8.555, 22.704], [0.329, 4.67, 20.88], [0.263, 2.98, 24.53], [5.514, 0.582, 22.507], [0.171, 4.206, 17.063], [3.765, 4.423, 23.001], [2.009, 0.727, 20.428], [9.351, 2.069, 18.446], [5.382, 5.947, 20.428], [3.767, 8.236, 24.523], [2.056, 6.083, 20.4], [5.377, 0.366, 16.958], [0.282, 3.519, 19.001], [2.269, 7.306, 18.542], [3.743, 4.655, 20.862], [5.516, 7.087, 24.103], [0.372, 7.185, 20.424], [5.315, 4.738, 18.854], [5.567, 10.084, 18.889], [7.262, 0.538, 24.464], [3.769, 5.792, 24.476], [8.653, 7.427, 19.212], [8.095, 4.387, 16.293], [3.645, 1.985, 20.489], [3.766, 9.671, 22.987], [7.239, 5.177, 20.875], [2.015, 4.681, 18.932], [7.267, 5.792, 24.481], [7.338, 9.855, 20.8], [9.017, 8.558, 22.713], [0.202, 9.968, 20.807], [9.024, 0.849, 20.315], [5.516, 3.307, 22.709], [0.274, 5.792, 24.484], [2.012, 1.833, 24.095], [10.302, 4.753, 14.596], [5.495, 0.952, 20.375], [7.274, 8.797, 18.944], [8.925, 10.095, 18.664], [0.267, 9.673, 22.989], [0.261, 0.538, 24.464], [9.019, 7.09, 24.109], [9.192, 0.955, 16.786], [7.265, 4.425, 23.006], [2.126, 9.886, 18.967], [3.763, 2.981, 24.524], [0.27, 8.236, 24.523], [0.432, 1.668, 12.802], [5.16, 1.996, 18.466], [8.914, 9.711, 15.365], [3.436, 8.881, 14.838], [3.639, 3.905, 16.926], [1.042, 3.426, 13.331], [5.677, 8.095, 9.825], [0.386, 10.272, 16.749], [4.681, 1.871, 13.221], [7.184, 3.473, 18.15], [3.072, 6.792, 14.949], [0.398, 1.967, 20.385], [7.495, 7.915, 14.222], [1.899, 2.879, 15.282], [1.918, 5.762, 16.445], [3.336, 3.611, 12.946], [1.534, 10.35, 12.001], [1.312, 6.097, 12.127], [5.726, 7.537, 19.236], [0.318, 8.625, 18.735], [3.218, 5.146, 11.277]]}, "structure_after_r2SCAN": {"cell_angstrom": [10.5, 10.5, 30.0], "elements": "Si O O Si O O O O O O O O O O Si O O O O Si O Si O Si O O O Si O O Si O Si Si O O O O O Si O O Si Si Si Si Si O O O O O O Si Si O O O Si Si Si Si O O O O O O Si Si O O O O O Hf O O Hf Hf O O O Hf Hf O Hf O Hf O O Hf O O O O O O O O O O Hf Hf O Hf O Hf Hf Hf O O Hf O O O O O O O O Hf O O O O O O Hf O O Hf O Hf Hf O Hf O Hf Hf Hf O O O O O O Pm O Ce O O Pm Pm O O O O Pm O Pm O O Ce Pm", "tags": "011000001100101101111111010100100110011011101011111001101100001100000110122221121212221222111222221221211121111121112211121121211222111122212122111111111111111111111", "positions_angstrom": [[5.218, 5.362, 8.235], [6.507, 10.38, 14.698], [8.232, 3.815, 9.692], [4.324, 3.213, 6.346], [1.137, 1.319, 6.162], [6.629, 0.207, 6.365], [0.399, 10.289, 8.316], [4.559, 6.758, 7.676], [1.648, 3.651, 10.608], [4.504, 1.699, 15.712], [2.836, 3.386, 5.704], [2.194, 7.564, 6.892], [0.642, 8.235, 10.411], [7.838, 1.337, 8.482], [1.344, 2.464, 9.544], [10.112, 5.717, 10.247], [4.456, 1.588, 6.475], [8.968, 9.438, 9.768], [7.831, 6.445, 9.449], [0.431, 9.25, 15.296], [5.453, 5.532, 9.866], [5.246, 0.576, 10.109], [4.216, 10.003, 10.847], [10.06, 4.28, 15.553], [0.028, 6.51, 5.744], [0.58, 7.943, 16.262], [10.154, 7.907, 7.897], [0.208, 6.804, 11.291], [5.563, 3.87, 5.47], [4.366, 4.037, 7.769], [4.263, 8.511, 10.216], [4.326, 9.26, 6.524], [7.028, 4.199, 6.172], [8.922, 5.252, 9.275], [9.529, 7.216, 12.332], [3.38, 8.829, 8.888], [7.637, 2.713, 6.38], [6.617, 10.392, 10.61], [7.77, 1.571, 16.575], [1.472, 2.885, 6.441], [3.537, 0.4, 13.184], [8.304, 9.48, 12.25], [8.162, 10.319, 10.868], [0.607, 7.782, 6.574], [7.72, 9.35, 15.088], [0.201, 0.11, 6.695], [8.114, 7.904, 12.633], [6.936, 7.061, 11.839], [3.706, 7.454, 11.229], [1.359, 9.221, 14.01], [2.719, 2.389, 17.856], [1.792, 2.91, 8.032], [9.182, 0.542, 6.384], [6.527, 6.808, 10.287], [8.713, 2.245, 9.562], [9.522, 5.233, 7.793], [5.081, 1.996, 10.803], [1.956, 1.101, 10.084], [10.381, 8.952, 9.129], [7.81, 1.194, 6.88], [5.103, 0.162, 6.916], [3.623, 8.076, 7.463], [10.242, 2.346, 9.18], [8.63, 1.379, 10.949], [5.194, 0.178, 8.524], [0.514, 9.245, 5.86], [6.644, 5.122, 7.467], [0.252, 3.848, 5.968], [9.777, 5.136, 6.206], [3.26, 2.667, 16.261], [7.466, 9.223, 16.68], [8.309, 4.967, 5.484], [4.62, 9.559, 16.816], [6.072, 8.992, 22.346], [6.073, 6.273, 22.162], [2.575, 7.528, 23.744], [2.574, 6.274, 22.162], [10.023, 2.661, 15.137], [9.667, 6.274, 20.093], [6.07, 2.272, 23.735], [4.239, 7.589, 20.298], [4.32, 0.979, 24.1], [4.376, 10.356, 20.485], [7.821, 10.11, 22.632], [0.822, 4.865, 22.65], [2.569, 3.747, 22.353], [4.363, 9.024, 18.793], [7.819, 3.42, 24.17], [9.569, 2.272, 23.738], [9.572, 3.751, 22.357], [9.587, 4.866, 18.754], [4.302, 3.843, 18.635], [7.842, 2.298, 19.91], [7.821, 8.674, 24.166], [2.565, 1.024, 22.149], [9.576, 6.278, 22.168], [9.569, 1.025, 22.149], [2.574, 8.994, 22.346], [0.88, 5.06, 20.525], [0.82, 3.419, 24.171], [6.07, 1.021, 22.148], [0.692, 4.444, 16.744], [4.322, 4.862, 22.642], [2.57, 1.138, 20.025], [9.94, 2.369, 18.07], [5.935, 6.293, 20.053], [4.324, 8.676, 24.165], [2.597, 6.45, 20.03], [5.953, 0.669, 16.664], [0.805, 3.861, 18.688], [2.793, 7.631, 18.179], [4.292, 5.044, 20.482], [6.073, 7.526, 23.745], [0.905, 7.542, 20.069], [5.904, 5.06, 18.471], [6.104, 10.45, 18.612], [7.819, 0.978, 24.105], [4.325, 6.231, 24.117], [9.182, 7.777, 18.879], [8.593, 4.66, 16.024], [4.209, 2.404, 20.16], [4.323, 10.111, 22.628], [7.778, 5.544, 20.54], [2.541, 5.02, 18.573], [7.823, 6.231, 24.122], [7.919, 10.246, 20.475], [9.573, 8.997, 22.354], [0.753, 10.358, 20.445], [9.602, 1.21, 19.963], [6.072, 3.746, 22.35], [0.83, 6.232, 24.125], [2.569, 2.272, 23.737], [10.83, 4.971, 14.308], [6.03, 1.365, 20.035], [7.816, 9.169, 18.681], [9.484, 10.424, 18.318], [0.824, 10.112, 22.63], [0.817, 0.978, 24.105], [9.575, 7.529, 23.75], [9.722, 1.226, 16.441], [7.822, 4.865, 22.647], [2.651, 10.209, 18.64], [4.32, 3.42, 24.166], [0.827, 8.675, 24.164], [0.664, 1.448, 12.649], [5.711, 2.366, 18.117], [9.332, 9.86, 15.057], [3.742, 9.241, 14.762], [3.928, 4.14, 16.545], [1.223, 3.237, 13.188], [5.773, 8.095, 9.72], [0.87, 10.45, 16.346], [4.829, 2.062, 13.106], [7.742, 3.719, 17.853], [3.546, 7.146, 14.824], [0.921, 2.35, 20.091], [7.7, 7.984, 14.203], [2.21, 2.635, 15.086], [2.366, 6.072, 16.199], [3.494, 3.782, 12.858], [1.882, 10.258, 11.836], [1.448, 6.168, 12.003], [6.278, 7.904, 18.936], [0.846, 8.956, 18.401], [3.239, 5.185, 11.192]]}, "notes_on_the_results": {"known_limit": "Where our DFT code holds a lanthanide's 4f shell in the core, it uses pslibrary's PAW files with an added f projector. That projector was set by agreement with VASP, so a repeat in VASP isn't wholly independent. "}, "run_times": ["melt and quench of 2 cells with the learned potential PET-MAD, 64 runs (165 atoms): 2,588 to 6,067 s each on 4 vCPUs (AMD EPYC, Intel Xeon).", "r²SCAN relaxation in our DFT code, 128 runs (165 atoms): 529 to 2,604 s each on 16 vCPUs (AMD EPYC, Intel Xeon).", "HSE06 single point in our DFT code, 4 runs (165 atoms): 817 to 1,322 s each on 16 vCPUs (AMD EPYC, Intel Xeon)."]}